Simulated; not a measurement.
{"formula": "CaMgSi2O6", "space_group": "C2/c", "property": "the electronic and static permittivities, Born charges and optical vibrations at Γ", "method": {"name": "the dielectric response, starting from the crystal as relaxed in LDA", "program": "our DFT code", "run_in": "LDA", "as_run": ["Our DFT code calculated the response to a field and the vibrations at Γ by perturbation theory in LDA, for the relaxed crystal."], "by_quantity": ["birefringence: LDA, of the electrons alone, at long wavelengths; in size", "refractive index: LDA, of the electrons alone, at long wavelengths"], "in_general": "Perturbation theory gives the electronic permittivity and, except in most magnets, the Born charges. Where it can't take the ground state's functional, another stands in. Harmonic vibrations give the ions' part. Against measurements, r²SCAN's electronic permittivity was typically 5% off (HSE06's 2%), at worst 31% high or 66% low, and the top frequency 3%. Across 120 crystals, r²SCAN's static permittivity was typically 4% off below 20, and 21% above. Our DFT code gives the electrons' response and force constants. A repeat uses VASP. Our own scripts take slopes where runs give only forces or Berry phases, impose symmetry and sum rules, find the modes, and apply Gonze and Lee's formulas."}, "notes": ["Our DFT code calculated the response to a field and the vibrations at Γ by perturbation theory in LDA, for the relaxed crystal."], "values": {"electronic_permittivity": 3.07, "static_permittivity": 8.3, "refractive_index": 1.753, "birefringence": 0.041, "lowest_optical_vibration_at_Γ_in_cm⁻¹": 118, "highest_vibration_at_Γ_without_the_longitudinal_shift_in_cm⁻¹": 1067, "highest_vibration_at_Γ_with_the_longitudinal_shift_in_cm⁻¹": 1132}, "structure": {"cell": {"a": 9.653, "b": 8.758, "c": 5.202, "beta": 105.75}, "sites": [["Ca", "4e", 0, 0.1975, 0.25], ["Mg", "4e", 0, 0.59, 0.25], ["Si", "8f", 0.2134, 0.095, 0.7695], ["O", "8f", 0.1146, 0.4108, 0.1422], ["O", "8f", 0.1377, 0.2538, 0.6752], ["O", "8f", 0.1476, 0.0198, 0.0054]], "relaxed_in": "LDA", "starting_structure": "a measured one from the Crystallography Open Database"}, "notes_on_the_results": {"notes": ["Electronic permittivity ε∞, with the ions held: 3.05 along b, and from 3.01 to 3.15 in the plane of a and c, with a mean of 3.07. Well below the gap and above the vibrations, the mean gives a refractive index of 1.753, and the birefringence is 0.041.", "Born charges in e, as means over directions: Ca +2.45, Mg +2.13, Si +3.18, O1 −1.79 (principal values −2.21, −1.63 and −1.54), O2 −1.78 (principal values −2.18, −1.78 and −1.40), O3 −1.89 (principal values −2.77, −1.47 and −1.43).", "Static permittivity, with the ions free and the cell held: 7.56 along b, and from 7.88 to 9.49 in the plane of a and c, with a mean of 8.31. Of the 5.24 that the ions add to the mean, 1.00 comes from the vibration at 140 cm⁻¹ (kinetic energy 55% Ca and 33% O), 0.68 from that at 441 cm⁻¹ (63% O, 25% Mg and 12% Si) and 0.54 from that at 303 cm⁻¹ (51% O, 30% Mg and 16% Si). The polar vibrations' mean frequency, weighted by what each adds and taken over inverse squares, is 247 cm⁻¹.", "Optical vibrations at Γ, without the longitudinal shift, run from 118 to 1067 cm⁻¹, and number 57. The lowest one's kinetic energy is 71% Ca, 15% Si and 13% O, and the highest one's 57% O and 43% Si. With the field that a long polar wave brings, the highest frequency in any direction is 1132 cm⁻¹."]}, "run_times": {"this_calculation": ["Our DFT code, LDA DFPT Γ-point phonons, permittivity and Born charges with their ground state (20 atoms, 45 k-points, 96-point k-mesh for the field's response in a reduced basis): 2.8 min on 16 vCPUs (Intel Xeon)."]}}